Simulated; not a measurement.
{"formula": "MnNiPdPt", "space_group": "Pmmm", "property": "Bader charges", "method": {"name": "r²SCAN, with Bader's analysis of the density", "program": "our DFT code", "known_error": "In our tests on over 100 crystals, our DFT code's and VASP's mean charges of an element differed by 0.01 e in the median, and by about 0.3 e at most, in perchlorates, where our DFT code's match a calculation with all the electrons."}, "notes": ["A Bader charge is not an oxidation state: in a salt it's usually smaller, and in an alloy it also counts how the atoms share the space.", "Our own script averages the atoms' charges, and gives any maximum of the density on a bond between two like atoms of a non-metal or metalloid to those atoms.", "Electrons between the atoms, as in an electride, count as an atom's unless the density has a maximum there.", "The values leave out spin–orbit coupling.", "The remaining notes are on the crystal's structure and ground state.", "r²SCAN can give a metal moments that are too large, or that the real one lacks, and can choose the wrong order."], "values": {"mean_charges_e": {"Mn": 0.97, "Ni": 0.2, "Pd": -0.37, "Pt": -0.8}, "mean_basin_volumes_Å3": {"Mn": 10.0, "Ni": 11.2, "Pd": 15.5, "Pt": 18.3}}, "structure": {"cell": {"a": 3.669, "b": 3.879, "c": 3.871}, "sites": [["Mn", "1a", 0, 0, 0], ["Ni", "1g", 0, 0.5, 0.5], ["Pd", "1d", 0.5, 0, 0.5], ["Pt", "1f", 0.5, 0.5, 0]], "relaxed_in": "r²SCAN", "starting_structure": "a calculated one from the Open Quantum Materials Database"}, "ground_state": {"method": "r²SCAN", "program": "our DFT code", "energy_above_hull_meV_per_atom": 31, "magnetic_order": "ferromagnetic"}, "run_times": {"this_property": ["Our DFT code, r²SCAN single point with Bader charges (4 atoms, 3,744 k-points, spin-polarised): 51 s on 16 vCPUs (AMD EPYC)."]}}